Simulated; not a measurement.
{"formula": "BaGaIrO6", "space_group": "P312", "property": "Bader charges", "method": {"name": "r²SCAN, with Bader's analysis of the density", "program": "our DFT code", "known_error": "In our tests on over 100 crystals, our DFT code's and VASP's mean charges of an element differed by 0.01 e in the median, and by about 0.3 e at most, in perchlorates, where our DFT code's match a calculation with all the electrons."}, "notes": ["Sites are numbered by element in the order of the structure's list, and are given only where an element's atoms differ by 0.05 e or more.", "A range is over the atoms of one site, which the magnetic order or its distortion makes unlike.", "A Bader charge is not an oxidation state: in a salt it's usually smaller, and in an alloy it also counts how the atoms share the space.", "Our own script averages the atoms' charges, and gives any maximum of the density on a bond between two like atoms of a non-metal or metalloid to those atoms.", "The values leave out spin–orbit coupling.", "The remaining notes are on the crystal's structure and ground state.", "With spin–orbit coupling a gap in r²SCAN is usually too narrow, so it needn't be nearer the real one than the gap without.", "The magnetic orders were compared without spin–orbit coupling, which is strong on Ir, and can change which is lowest.", "r²SCAN can choose the wrong magnetic order, or give one to a crystal that really has none."], "caution": "The crystal's structure or ground state is in some doubt; see the notes after the results.", "structure": {"cell": {"a": 5.2, "c": 5.69}, "sites": [["Ba", "1a", 0, 0, 0], ["Ga", "1d", "1/3", "2/3", 0.5], ["Ir", "1f", "2/3", "1/3", 0.5], ["O", "6l", 0.3986, 0.0117, 0.6914]], "relaxed_in": "r²SCAN", "starting_structure": "a calculated one from the Alexandria database"}, "values": {"mean_charges_e": {"Ba": 1.71, "Ga": 1.99, "Ir": 2.42, "O": -1.02}, "charges_of_unlike_sites_e": {"O": {"from": -1.07, "to": -0.97}}, "mean_basin_volumes_Å3": {"Ba": 25.7, "Ga": 7.1, "Ir": 10.4, "O": 14.9}}, "ground_state": {"method": "r²SCAN", "program": "our DFT code", "energy_above_hull_meV_per_atom": 83, "magnetic_order": "antiferromagnetic", "kind_of_order_is_decided_in_this_method": false}, "notes_on_the_results": {"notes": ["The remaining notes are on the crystal's structure and ground state.", "The magnetic order is undecided, since the states that were compared may fill their orbitals differently.", "In its magnetic order, a distortion strains the crystal by up to 2.9% and shifts atoms by up to 0.10 Å, which is averaged out in the structure that is given.", "The ground state's band edges weren't searched for again with spin–orbit coupling, so its gap with that may be too wide.", "Without a U, the gap in r²SCAN of a compound with moments on an open d shell can be several times too narrow."]}, "run_times": {"this_property": ["Our DFT code, r²SCAN single point with Bader charges (36 atoms, 75 k-points, spin-polarised): 2.4 min on 16 vCPUs (AMD EPYC)."]}}